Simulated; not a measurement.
{"material": "amorphous Zn₆₃In₁₆Si₁₁Sn₁₀ oxide", "family": "amorphous oxide semiconductors", "design": {"base": "Zn", "second": "In", "second_percent": 16, "third": "Si", "third_percent": 11, "fourth": "Sn", "fourth_percent": 10}, "nominal_atomic_percent": {"In": 6.99, "O": 56.33, "Si": 4.8, "Sn": 4.37, "Zn": 27.51}, "method": "The learned potential PET-MAD-S 1.6 cooled 6 melts of about 101 atoms (starting temperature 2500 to 2800 K) at 55 to 61 K/ps, with its pressure corrected to DFT's, to 45% of their starting temperature, and then to 300 K in a few ps. r²SCAN+rVV10 then relaxed each glass's atoms and volume at 0 K. Springs kept the hot anions from pairing. So fast a quench leaves more disorder than a real glass has, and the composition may really crystallise or unmix. VASP then calculated the cells in r²SCAN+rVV10 at one k-point, without spin. A cell counts as relaxed if no force is over 0.15 eV/Å. A learned potential proposes how the ions follow a strain or a field, and directions in which it slides are pinned. That can leave one cell's modulus a fifth too high. The moduli are Voigt's averages, an upper bound. Neighbours are counted within 1.32 times the cation's usual distance to its three nearest anions, and their means are over the cations. The mean bond length averages each kind of bond's median. The formation energy is from the elements' crystals and molecules, whose runs had their own cutoff and k-meshes, with no correction. The electrons' responses are plain r²SCAN's. ε∞ is from our DFT code, by perturbation theory on a 3×3×3 mesh, with the cells as VASP had relaxed them. The ions' part of κ is VASP's, with Born charges from a finite field at one k-point. The spectrum is VASP's, of independent electrons on a 3×3×3 mesh, with the empty bands raised by HSE06's shift. Tauc's line is fitted where α is 30,000 to 200,000 per cm, and no gap is given where it ends well below the cells' lowest transitions. The index is at 633 nm, from our DFT code's ε∞, with that spectrum's dispersion.", "check_against_measurements": {"summary": "Against measurements on dense films and bulk glasses of oxides and oxynitrides, this method's mean error, and its root-mean-square error in a change, were: density 1% low and 5% (45 cases); Young's modulus 18% low and 21% (29 cases); index 1% high and 3% (34 cases); dielectric constant κ 3% low and 37% (76 cases); Tauc gap 13% low and 23% (31 cases, and 1 with no value). Over amorphous materials of all sorts, they were 1% high and 2% for 50 bond lengths, and 1% high and 13% for 53 coordination numbers. No formation energy or thermal conductivity was compared. Those cases had ε∞ from VASP's finite field at one k-point, so the index and κ with our DFT code's ε∞ haven't been compared with measurements.", "properties": {"density": {"bar": "met", "least_change_taken_as_resolved": "12%"}, "Young's modulus": {"bar": "missed, with an error in a change of 21% (23% among films), against a bar of 11% and 64% for predicting no change", "least_change_taken_as_resolved": "26%"}, "refractive index": {"bar": "missed, with an error in a change of 4.1% among films, against a bar of 3.5% and 19% for predicting no change", "least_change_taken_as_resolved": "7%"}, "dielectric constant κ": {"bar": "missed, with an error in a change of 37% (45% among films), against a bar of 15% and 90% for predicting no change", "least_change_taken_as_resolved": "57%"}, "mean bond length": {"bar": "missed, with an error in a change of 2.7% among films, against a bar of 2% and 22% for predicting no change", "least_change_taken_as_resolved": "4%"}, "mean coordination number": {"bar": "missed, with an error in a change of 13% (15% among films), against a bar of 10% and 69% for predicting no change", "least_change_taken_as_resolved": "17%"}}}, "density_g_per_cm3": {"mean": 5.628, "standard_error": 0.048, "cells": 5}, "youngs_modulus_gpa": {"mean": 104.509, "standard_error": 3.47, "cells": 5}, "refractive_index": {"mean": 2.038, "standard_error": 0.003, "cells": 3}, "static_dielectric_constant": {"mean": 12.645, "standard_error": 0.245, "cells": 3}, "mean_coordination": {"mean": 4.624, "standard_error": 0.048, "cells": 5}, "mean_bond_length_angstrom": {"mean": 1.999, "standard_error": 0.005, "cells": 5}, "formation_energy_ev_per_atom": {"mean": -1.832, "standard_error": 0.013, "cells": 5}, "reuss_lower_bound_on_youngs_modulus_gpa": 99.664, "neighbours": {"In": {"O": {"number": 5.5, "median_distance_angstrom": 2.157}}, "O": {"In": {"number": 0.695, "median_distance_angstrom": 2.157}, "Si": {"number": 0.337, "median_distance_angstrom": 1.634}, "Sn": {"number": 0.432, "median_distance_angstrom": 2.056}, "Zn": {"number": 2.123, "median_distance_angstrom": 1.994}}, "Si": {"O": {"number": 4.0, "median_distance_angstrom": 1.634}}, "Sn": {"O": {"number": 5.591, "median_distance_angstrom": 2.056}}, "Zn": {"O": {"number": 4.353, "median_distance_angstrom": 1.994}}}, "notes_on_the_results": {"remarks": ["Cell 4 gave no relaxation. The relaxation stalled.", "HSE06's highest filled and lowest empty levels at Γ, which may be a defect's, lie 2.67, 2.52, 2.69 eV apart in the cells. It puts the six levels on each side of the gap 1.24 eV further apart, on average, than r²SCAN does.", "No Tauc gap is given, since the fitted line ends below the cells' lowest transitions.", "The cells' own indices are 2.033, 2.043, 2.037, and those cells' mean density is 5.690 g/cm³."]}, "run_times": ["r²SCAN response to a field in our DFT code, 3 runs (101 to 103 atoms): 26 to 29 s each on one H100."]}